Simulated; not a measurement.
{"film": "amorphous In–Ga oxide (In:Ga = 1:1)", "defect": "an oxygen vacancy", "method": "Plane-wave PAW DFT in VASP 6.6.1, with the potentials In_d, Ga_d_GW, Zn, O and H, at 450 eV, in a periodic amorphous cell of about 72 metal atoms, made self-consistent at the one k-point (¼, ¼, ¼). Each run begins with a rough one in PBEsol, which in a charged cell gives a BRMIX warning, as it starts from neutral atoms. Every run is a single point at a structure that r²SCAN relaxed in our DFT code, in a cell that a learned potential had quenched. A defect's structure is a minimum from a search about one site. It needn't be the lowest there, nor its charge the stable one. The cell has one defect for about 100 O, and a uniform background cancels any charge. Its O are matched to the perfect film's by the least movement, which also names any vacant site, and a distance from the defect is from the nearest of that site and its H. r²SCAN and LAK are meta-GGAs, and HSE06 is a screened hybrid. A shift is a core electron's binding energy, as XPS sees it, less its element's mean in the perfect cell. An initial-state shift has no hole, and is that of the depth of r²SCAN's 1s level, for the metals too. A shift with the hole comes from the cost in total energy of taking an electron from one atom's O 1s, In 3d, Ga 2p or Zn 2p shell and out of the cell, while the valence electrons relax, without spin, and the atoms and the other core electrons are held. That cost less the 1s level's depth is set against its mean over eight O, or two atoms of that metal, drawn at random from the perfect cell, and the difference is added to the initial-state shift. A defect's cell is aligned with the perfect one on the levels of the half of the atoms that lie furthest from the defect. The atoms described are any hydroxyl's O, the nearest metal to any H on metal and, where electrons are trapped, the nearby metal or pair of metals whose spheres gain most s electrons in r²SCAN. Beside an H, those must also match the metals that hold the electrons in our DFT code. If that leaves no O or no metal, the most changed one is added, which is that within 4 Å whose 1s level the defect moves most, up or down. In, Ga and Zn count as bonded to O within 2.65, 2.35 and 2.5 Å, and to H within 2.45, 2.2 and 2.25, and H to O within 1.3.", "film's_making": "The film is modelled by 8 cubic, periodic and stoichiometric cells of 180 atoms, with no surface and no hydrogen of their own. A learned potential cooled each from a melt, at 10 K/ps from 1,900 to 700 K, at no pressure. r²SCAN relaxed the cells to zero pressure, though a cube keeps a shear stress of about 1 GPa, and aged them: it put a vacancy (neutral, and +2) or a proton at each O, or a hydride beside each metal atom, relaxed, undid that and relaxed again, and kept any form that was over 0.04 eV lower with no O–O or metal–metal bond. A wider search can still find lower ones. A sputtered or ALD film isn't made so, and its structure may differ.", "known_errors": "An initial-state shift can have the wrong sign beside a defect: in our first 450 or so defects, r²SCAN's hole added 0.4 to 1.0 eV at a hydroxyl, and took 0.3 to 1.0 eV from a metal with trapped electrons, 0.2 ± 0.1 from a hydride's metal and 0.1 ± 0.2 from an O beside a vacancy. Beside a charged defect that was alone, with no free carriers, the shifts would be roughly 0.2 eV higher for each positive charge and lower for each negative one, which can be 100% of them, and that isn't added. The few drawn atoms leave the zero of the shifts with a hole unsure by about 0.04 eV, or 8% of a shift of 0.5 eV. In five defects' cells, a cutoff of 600 eV or four k-points moved r²SCAN's shifts by at most 0.01 eV, or 2% of their mean size. Between gases, such shifts were within about 5% of those of PySCF with all electrons, though each metal had only two or three gases. No larger cell was tried, and no second code has repeated a film.", "lab_check": "Against hydroxyls' measured O 1s shifts in eight crystalline hydroxides and oxyhydroxides, r²SCAN's were 14% (0.16 eV) off on average, mostly too small, which passes our bar of 25%. LAK's and HSE06's were 12% off. In amorphous InGaZnO₄, ZnGa₂O₄ and ZnAl₂O₄, seven separations of O 1s from a metal's line, less the same in that metal's own oxide, were 92% (0.23 eV) off in r²SCAN, which misses that bar, though the sources themselves scatter by 0.1 to 0.3 eV. The shifts of metal–metal bonds in GaSe and InSe had the right sign and were 33% too small, but are too few for a test. No shift at a vacancy or a hydride was checked.", "series": "XPS shifts: oxygen vacancies in amorphous In–Ga oxide (In:Ga = 1:1)", "cell": {"name": "cell 3, site 149", "atoms_with_no_defect": "In36 Ga36 O108", "side_Å": 13.2, "film's_density_g/cm³": 6.02}, "charge": "+2", "metals_about_the_vacant_site_in_the_perfect_film": "InGa3", "atoms_within_4_Å_of_the_defect_or_described_below,_by_their_numbers_in_this_cell,_xyz_in_Å": "the vacant site: 0.00 0.00 0.00; O 157: -0.30 1.44 0.70; In 19: 0.31 1.45 -1.40; Ga 53: -0.24 -2.01 -1.12; O 143: -0.04 -0.59 -2.25; Ga 68: 1.26 -1.17 1.78; O 82: 1.04 -2.31 0.20; Ga 48: -2.07 1.46 0.30; O 107: -1.86 1.31 -1.51; O 113: -0.45 -1.72 2.17; Ga 69: 1.16 2.14 1.57; O 121: 1.28 0.59 2.62; O 120: -1.85 -2.40 -0.35; O 103: 1.97 2.33 -0.16; O 160: 2.94 -0.57 0.82; O 106: -2.92 0.04 1.07; In 31: -1.88 -0.46 2.94; In 29: -1.92 0.29 -3.31; O 122: 1.72 1.89 -2.88; In 0: -1.16 -3.59 1.24", "about_this_form": ["A wider search in r²SCAN has since found a lower form at this site and charge."], "atoms": [{"line": "O 1s of atom 157", "is": "the most changed O within 4 Å", "neighbours_(and_how_many_O_each_metal_has)": "Ga at 1.81 Å (4 O), Ga at 1.83 Å (4 O), In at 2.19 Å (6 O)", "from_the_defect_Å": 1.63, "in_the_perfect_film": "Ga at 1.83 Å (4 O), Ga at 1.83 Å (4 O), In at 2.27 Å (6 O)", "moved_from_there_Å": 1.23, "initial-state_shift_in_r²SCAN_eV": 0.33, "of_which_the_change_from_the_perfect_film_eV": 0.47, "shift_with_the_hole_eV": {"r²SCAN": 0.46, "LAK": 0.49, "HSE06": 0.46}}, {"line": "Ga 2p of atom 68", "is": "the most changed metal within 4 Å", "neighbours": "O at 1.84, 1.95, 1.97, 1.98 and 2.02 Å; nearest metal Ga at 2.82 Å", "from_the_defect_Å": 2.48, "in_the_perfect_film": "O at 1.86, 1.89, 1.90, 1.94 and 2.05 Å; nearest metal Ga at 3.00 Å", "moved_from_there_Å": 0.6, "initial-state_shift_in_r²SCAN_eV": 0.49, "of_which_the_change_from_the_perfect_film_eV": 0.52, "shift_with_the_hole_eV": {"r²SCAN": 0.49, "LAK": 0.53, "HSE06": 0.53}}], "other_atoms_within_4_Å": {"columns": "the atom (and its neighbours), its distance from the defect in Å, its initial-state shift in r²SCAN, and the change in that from the perfect film, in eV", "rows": ["In 19 (6 O) 2.04 0.08 -0.09", "Ga 53 (4 O, was 5 O) 2.32 0.21 0.10", "O 143 (In3Ga) 2.33 0.47 0.23", "O 82 (InGa2, was In2Ga2) 2.54 0.32 0.23", "Ga 48 (4 O) 2.55 -0.01 -0.12", "O 107 (In2Ga) 2.73 -0.27 0.02", "O 113 (In2Ga) 2.81 -0.15 0.03", "Ga 69 (4 O) 2.89 0.54 0.37", "O 121 (InGa2) 2.98 0.66 0.35", "O 120 (In2Ga) 3.05 0.33 0.18", "O 103 (In3Ga) 3.06 0.61 -0.14", "O 160 (In2Ga2, was InGa2) 3.11 0.37 0.17", "O 106 (In2Ga, was In3Ga) 3.11 0.05 -0.40", "In 31 (5 O) 3.52 0.11 -0.23", "In 29 (5 O) 3.84 0.19 -0.05", "O 122 (InGa2) 3.85 -0.20 -0.15", "In 0 (5 O, was 6 O) 3.97 0.39 0.08"]}, "initial-state_shifts_in_r²SCAN_of_the_cell's_107_O": {"mean_change_from_the_perfect_film_of_the_11_within_4_Å_eV": 0.09, "greatest_eV": {"here": 0.78, "at_the_same_sites_in_the_perfect_film": 0.81}, "number_over_+0.8_eV": {"here": 0, "at_the_same_sites_in_the_perfect_film": 1}}, "rough_addition_to_the_shifts_beside_the_defect_if_it_were_alone,_with_no_background_or_free_carriers,_as_a_point_charge_in_the_film's_calculated_static_permittivity_eV": 0.39, "mean_seconds_for_one_hole_on_16_vCPUs,_with_the_last_two_starting_from_r²SCAN's_orbitals": {"the start in PBEsol": 268, "r²SCAN": 433, "LAK": 576, "HSE06": 2636}, "run_times": ["r²SCAN ground state, with core levels and field gradients, in VASP, 2 runs (179 to 180 atoms): 501 to 829 s each on 16 vCPUs (AMD EPYC, Intel Xeon).", "single points with a core hole in r²SCAN, then LAK, then HSE06, in VASP, 2 runs (179 atoms): 3,136 to 4,695 s each on 16 vCPUs (AMD EPYC, Intel Xeon).", "LAK ground state, with core levels and field gradients, in VASP (179 atoms): 1,301 s on 16 vCPUs (AMD EPYC).", "HSE06 ground state, with core levels and field gradients, in VASP (179 atoms): 3,681 s on 16 vCPUs (AMD EPYC)."]}